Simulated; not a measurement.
{"formula": "Cr2(PO4)I", "space_group": "P2_1/c", "property": "effective masses", "method": {"name": "r²SCAN+U without spin–orbit coupling or phonons, as the bare bands' conductivity masses, averaged over each edge's carriers at 300 K", "program": "The DFT code and BoltzTraP2 26.3.1"}, "notes": ["A carrier's mass is the harmonic mean over directions.", "The distance to the next band is the least at one k-point, among the states within 0.1 eV of the edge.", "The masses are averaged over magnetic domains.", "Spin–orbit coupling on its heavy atoms can change the masses markedly.", "The moments are held in their order, which a real crystal may have lost at 300 K. Another order, even of nearly the same energy, can halve or double a heavy mass.", "Values are capped at 50 mₑ. A heavier mass is only rough, and the interpolation's noise can make it far too light.", "These masses can depend strongly on the U, and with the same U two codes differed by a quarter in one of our tests. Real carriers in such a crystal may hop as small polarons, which are left out.", "The remaining notes are on the crystal's structure and ground state.", "In our tests on oxides, the gap in r²SCAN with a U missed measured ones by 0.5 eV on average, and was about as often too wide as too narrow.", "r²SCAN+U can choose the wrong magnetic order, or give one to a crystal that really has none."], "caution": "Some of these results are doubtful; see the notes after them.", "values": {"electron_mass_mₑ": 6.5, "electron_masses_by_direction_mₑ": {"at 14° from the normal to the ab plane": 2.3, "at 14° from a": "over 50", "along b": "over 50"}, "electron_density_of_states_mass_mₑ": 9.2, "effective_density_of_conduction_states_at_300_K_per_cm3": 7e+20, "distance_to_the_next_conduction_band_of_its_spin_eV": 0.0, "hole_mass_mₑ": 19, "hole_masses_by_direction_mₑ": {"at 4° from a": 10, "along b": 21, "at 4° from the normal to the ab plane": "over 50"}, "hole_density_of_states_mass_mₑ": 11, "effective_density_of_valence_states_at_300_K_per_cm3": 9.2e+20, "distance_to_the_next_valence_band_of_its_spin_eV": 0.0}, "structure": {"cell": {"a": 6.418, "b": 6.333, "c": 12.581, "beta": 104.83}, "sites": [["Cr", "4e", 0.0399, 0.1494, 0.1014], ["Cr", "4e", 0.4094, 0.5088, 0.1063], ["P", "4e", 0.0737, 0.1306, 0.3771], ["O", "4e", 0.0347, 0.1647, 0.9375], ["O", "4e", 0.055, 0.1713, 0.2587], ["O", "4e", 0.0977, 0.0332, 0.6077], ["O", "4e", 0.3001, 0.0376, 0.4362], ["I", "4e", 0.5026, 0.0289, 0.1599]], "relaxed_in": "r²SCAN+U (U = 1 eV on Cr)", "starting_structure": "a calculated one from the Materials Project"}, "ground_state": {"method": "r²SCAN+U", "program": "dft", "energy_above_hull_meV_per_atom": 24, "magnetic_order": "antiferromagnetic"}, "notes_on_the_results": {"notes": ["Electrons: 2.29 mₑ at 14° from the normal to the ab plane, 52 at 14° from a and 120 along b, with a harmonic mean of 6.47. Their density-of-states mass, with all bands and valleys, is 9.19 mₑ. At the edge's own wavevector, the next band of its spin lies 0.02 eV higher. Among the states within 0.1 eV of the edge, that vertical distance falls to zero.", "Holes: 10.3 mₑ at 4° from a, 21.2 along b and 73 at 4° from the normal to the ab plane, with a harmonic mean of 19.0. Their density-of-states mass, with all bands and valleys, is 11.0 mₑ. At the edge's own wavevector, the next band of its spin lies 0.06 eV lower. Among the states within 0.1 eV of the edge, that vertical distance falls to zero.", "The gap of these bands, 1.66 eV, is well under HSE06's, 3.13, but HSE06 can overstate the gaps of such compounds, so either may be the nearer.", "The magnetic cell is twice as large as the crystal's primitive cell. That folds the bands, so the next band can be the same one, brought from another wavevector.", "A check of the slopes at some points suggests that the interpolation makes the holes about 8% too heavy."], "on_the_method": {"known_error": "We have no test on magnets or on bands as narrow as its electrons' and holes', whose masses depend strongly on the functional and the U, and whose real carriers often hop as small polarons."}}, "run_times": {"this_property": ["r²SCAN+U single point with band energies, 7 runs (64 atoms, 48 k-points, spin-polarised): from 3.5 min (bands at 36 k-points) to 9.9 min (bands at 160 k-points) on 16 vCPUs, summing to 49 min.", "BoltzTraP2, band interpolation and Boltzmann transport (64 atoms, 24 bands, 254 irreducible k-points): 4 s on 4 vCPUs (Intel Xeon).", "Together these used 13 vCPU-hours."]}}